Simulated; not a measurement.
{"formula": "LaPtGeSi2", "space_group": "I4mm", "property": "optical response and colour of a metal", "method": {"name": "r²SCAN", "program": "dft", "known_error": "In our tests on 21 metals, its reflectance near 633 nm missed the measured one by 4 percentage points in the median, but by 19 to 28 in copper, TiN and AuAl₂, and in an earlier test by 38 in VN."}, "notes": ["The spectrum is that of independent particles, without local fields or spin–orbit coupling. The free electrons' damping isn't calculated, but taken as 0.1 eV. The transitions between bands are smeared by 0.1 eV, and their lifetimes, which would smooth peaks and dips, are left out.", "A reflectance is a flat surface's at normal incidence, and the colour is that of its mirror reflection in daylight. They and ε are means over polarisations. The film is free-standing and has that mean ε, and the sunlight is AM1.5G. The sphere is far smaller than the wavelength, and a value for a range is a mean over photon energy.", "r²SCAN misplaces the f levels of La, so the transitions from or to them are unreliable.", "The lowest plasmon is taken as the first energy at which ε₁ rises through zero with an ε₂ under 2, or under 5 if that zero is sharp. The strongest peak of energy loss can lie far higher. Over 8 eV ε₁ often grazes zero, so the plasmon can be many eV wide, and another zero could have counted. Its energy hasn't been tested against measurement."], "structure": {"cell": {"a": 4.407, "c": 9.819}, "sites": [["La", "2a", 0, 0, 0], ["Pt", "2a", 0, 0, 0.3403], ["Ge", "2a", 0, 0, 0.5977], ["Si", "4b", 0, 0.5, 0.2392]], "relaxed_in": "r²SCAN", "starting_structure": "a calculated one from the Open Quantum Materials Database"}, "values": {"unscreened_plasma_energy_of_free_electrons_eV": 4.39, "least_unscreened_plasma_energy_over_polarisations_eV": 2.68, "polarisation_of_plasmon_and_onset": "across c", "lowest_plasmon_eV": 15.96, "interband_onset_eV": null, "reflectance_percent": {"450 nm": 54, "550 nm": 55, "633 nm": 54, "650 nm": 54}, "permittivity_at_633_nm": {"ε1": 7.6, "ε2": 24}, "interband_ε2": {"0.5 eV": 30, "0.75 eV": 36, "1 eV": 22, "1.25 eV": 20, "1.5 eV": 24, "2 eV": 24, "3 eV": 20, "5 eV": 8.2}, "colour_CIELAB": {"L*": 79, "a*": -1, "b*": 1, "C*": 1}, "sunlight_absorbed_by_an_opaque_piece_percent": 44, "daylight_through_a_10_nm_film_percent": 18, "width_of_hyperbolic_range_eV": 0.0, "absorption_of_a_small_sphere_in_water_um2_per_um3": {"400 to 700 nm": 11, "700 to 1350 nm": 4.7}, "mean_interband_ε2_from_800_to_2500_nm": 27}, "ground_state": {"method": "r²SCAN", "program": "dft", "energy_above_hull_meV_per_atom": 42, "magnetic_order": "none"}, "notes_on_the_results": {"notes": ["The free electrons' plasma energy is 4.39 eV (5.0 across c and 2.7 along c). The plasmon is given for light polarised across c, where the crystal conducts best. That polarisation's ε₁ first rises through zero at 1.15 eV, but with an ε₂ of 23 that is too damped to count as a plasmon. The lowest zero that is sharp, or has little loss, is the plasmon at 15.96 eV.", "Up to 8 eV, the mean ε₂ of the transitions between bands has local peaks of 44 at 0.6 eV and 25 at 2.2 eV. For light polarised across c, the ε₂ of the transitions between bands is already over 1 at 0.3 eV, the lowest energy that is looked at, so no onset is given. A clear window, in which it stays under 1 just above the plasmon, is looked for only where the plasmon lies under 5 eV.", "At 633 nm, depending on the polarisation, it reflects 55% across c and 51% along c, a contrast of 4 points.", "The absorption of a small sphere of it in water has no strong, clear peak between 0.5 and 5 eV, but rises to 66 μm² per μm³ by 5 eV. The sphere's plasmon needs ε₁ near −3.5 and a small ε₂.", "From 2.76 eV to 3.52 eV, ε₁ is negative for one polarisation and positive for another, and that is the widest of several such stretches. But to count as hyperbolic it has to be larger in size than ε₂ in both, and no such range is 0.05 eV wide. Within that stretch it comes nearest at 3.08 eV, where ε is −1.7 + 20i across c and 1.7 + 19i along c."]}, "run_times": {"this_property": ["r²SCAN single point with independent-particle optics (5 atoms, 600 k-points, 72 bands, k·p interpolation between the k-points): 42 s on 4 vCPUs (AMD EPYC)."]}}